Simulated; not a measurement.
{"formula": "C7H10N2O", "space_group": "Pca2_1", "property": "Bader charges", "method": {"name": "r²SCAN+rVV10, with Bader's analysis of the density", "program": "our DFT code", "known_error": "In our tests on over 100 crystals, our DFT code's and VASP's mean charges of an element differed by 0.01 e in the median, and by about 0.3 e at most, in perchlorates, where our DFT code's match a calculation with all the electrons."}, "notes": ["Sites are numbered by element in the order of the structure's list, and are given only where an element's atoms differ by 0.05 e or more.", "A Bader charge is not an oxidation state: in a salt it's usually smaller, and in an alloy it also counts how the atoms share the space.", "Our own script averages the atoms' charges, and gives any maximum of the density on a bond between two like atoms of a non-metal or metalloid to those atoms.", "The remaining notes are on the crystal's structure and ground state.", "In a crystal of molecules, the gap in r²SCAN+rVV10 was typically 35 to 45% narrower than by G₀W₀ in our tests."], "values": {"mean_charges_e": {"C": 0.34, "H": 0.15, "O": -1.2, "N": -1.32}, "charges_of_unlike_sites_e": {"C1": 0.51, "C2": 0.38, "C3": -0.04, "C4": 1.07, "C5": 0.52, "C6": -0.05, "C7": -0.04, "H1": 0.03, "H2": 0.02, "H3": 0.06, "H4": 0.07, "H5": 0.03, "H6": 0.62, "H7": 0.03, "H8": 0.48, "H9": 0.06, "H10": 0.07}, "mean_basin_volumes_Å3": {"C": 9.4, "H": 5.4, "O": 16.1, "N": 13.7}}, "structure": {"cell": {"a": 8.688, "b": 8.95, "c": 8.445}, "sites": [["C", "4a", -0.0024, 0.114, 0], ["C", "4a", 0.0591, 0.5679, 0.0982], ["C", "4a", 0.0865, 0.0354, 0.8933], ["C", "4a", 0.1283, 0.3346, 0.9565], ["C", "4a", 0.1447, 0.7102, 0.1408], ["C", "4a", 0.2045, 0.1129, 0.8156], ["C", "4a", 0.2257, 0.2622, 0.8461], ["H", "4a", 0.0544, 0.4037, 0.5492], ["H", "4a", 0.0375, 0.5029, 0.2056], ["H", "4a", 0.0953, 0.9409, 0.5632], ["H", "4a", 0.0649, 0.9184, 0.87], ["H", "4a", 0.0676, 0.7838, 0.2066], ["H", "4a", 0.1315, 0.6859, 0.6643], ["H", "4a", 0.1786, 0.7675, 0.0317], ["H", "4a", 0.206, 0.5419, 0.9037], ["H", "4a", 0.1845, 0.3252, 0.2874], ["H", "4a", 0.221, 0.0562, 0.2317], ["O", "4a", 0.2228, 0.6823, 0.735], ["N", "4a", 0.016, 0.2599, 0.0328], ["N", "4a", 0.1511, 0.4811, 0.9889]], "relaxed_in": "r²SCAN+rVV10", "starting_structure": "a measured one from the Crystallography Open Database"}, "ground_state": {"method": "r²SCAN+rVV10", "program": "our DFT code", "energy_above_hull_meV_per_atom": 163, "magnetic_order": "none"}, "run_times": {"this_property": ["Our DFT code, r²SCAN+rVV10 single point with Bader charges (80 atoms, 54 k-points): 44 s on 16 vCPUs (Intel Xeon)."]}}